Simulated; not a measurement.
{"material": "amorphous SiO₂/largely crystalline HfO₂ with an oxide layer of 50% Ca and 50% La, at 3.6×10¹⁴ cations/cm²", "family": "thinner and thicker dipole layers between amorphous silica and largely crystalline hafnia", "design": {"dopant": "Ca", "codopant": "La", "share": 50, "cations": 4}, "added_cations_1e14_per_cm2": {"Ca": 1.81, "La": 1.81}, "method": "Learned potentials made this structure. NEP89 quenched the two films, and PET-MAD relaxed them, and then, with every mass set to 25 u, melted the middle of the stack at 5000 K, held it at 3200 K for 4.5 ps, cooled it to 1400 K in 9 ps and then to 100 K, and relaxed it. r²SCAN at 500 eV (PAW, Γ point, dipole correction) then relaxed it for up to 12 steps, towards 0.12 eV/Å. Atoms tagged 0 stayed where the potentials put them, and those tagged 2 moved as one body. The undoped stacks' and crystalline oxides' values were calculated beforehand in the DFT code, with the same PAW files. A threshold shift is the vacuum step of a blank, which is the same stack with a layer of HfO₂, less this stack's. The blank's layer has as many cations as this one. What HSE06 adds to the blank is taken from a blank with eight. No cell was tested for whether bonds still join the silica to the hafnia.", "check_against_measurements": "At this dose the method failed its check. With La, Al and Y, mean shifts from the blank were 0.165 V off, where predicting no shift gives 0.166, though the three came out in the measured order. From the stack with no layer, which wasn't the check's zero, they were 0.05 V off. The measured values were interpolated or scaled from other doses, and the other elements and quantities are unchecked at this one. No measured shift was compared for Ca. Measured with La alone, in other stacks: −55 mV for each 10¹⁴/cm² (Suarez-Segovia et al., IEEE Electron Device Letters), and −0.35 V from a cap of unknown dose (Sato et al., VLSI Symposium 2008).", "limits": "There is no silicon channel, gate metal or fixed charge, and the layer was put at the interface by hand. The potentials have no explicit long-range electrostatics. PET-MAD's energies favour large dipoles more than r²SCAN's do, so it probably exaggerates differences between layers. The slab's free faces can set its gap. The melt's height is fixed by an assumed volume for each oxide, which the added thickness mostly repeats.", "note": "This is one small glass. Its step scatters from glass to glass by 0.6 to 1.2 V, depending on the layer, so only the mean of many is a prediction. A state's shares are as the DFT code divides it among the atoms, and another division would give other shares.", "zero_of_the_shifts": "The blank only adds HfO₂ to HfO₂, which should shift nothing, yet its vacuum step lies 0.21 ± 0.05 V from that of the stack with no layer, for an unknown cause. So the zero of these shifts is unsure by about that much, and those from the blank were mostly more negative than the measured ones.", "threshold_shift_of_all_cells_V": {"mean": -0.35, "standard_error": 0.078, "cells": 127, "mean_from_the_stack_with_no_layer": -0.136}, "r2SCAN": {"vacuum_step_hafnia_less_silica_eV": -0.954, "slab_gap_eV": 3.967, "highest_filled_state_shares": {"O": 0.93, "Si": 0.0, "Hf": 0.03, "Ca": 0.0, "La": 0.04}, "lowest_empty_state_shares": {"O": 0.43, "Si": 0.02, "Hf": 0.53, "Ca": 0.01, "La": 0.0}, "threshold_shift_V": 0.147, "largest_force_left_eV_per_angstrom": 0.064, "dopants": {"Ca": {"effective_coordination_number": 4.62, "oxygen_bond_angstrom": 2.334, "share_of_its_oxygens_on_Si": 0.62, "share_of_its_oxygens_on_Hf": 0.5}, "La": {"effective_coordination_number": 3.55, "oxygen_bond_angstrom": 2.301, "share_of_its_oxygens_on_Si": 0.43, "share_of_its_oxygens_on_Hf": 0.57}}, "Si_O_Si_bridges": 43, "oxygens_on_one_Si": 9, "O_O_bonds": 0}, "HSE06_on_that_structure": {"vacuum_step_hafnia_less_silica_eV": -1.069, "slab_gap_eV": 4.95}, "structure_from_the_learned_potentials": {"cell_angstrom": [10.5, 10.5, 28.0], "elements": "O Si Si O O Si Si O O Si O O Si O O O O O Si O O O O O O O O O Si O O Si O O O Si Si O O O Si O O O Si O O Si O O Si Si Si O Si O O O O Si O O Si Si Si O Si Si O O O O Hf Hf O Hf Hf O O O Hf Hf O O O O O O O O O O Hf O O O Hf Hf Hf O O O O O O Hf O Hf O O O O O O O O O Hf Hf Hf O O O Hf O O O Hf O O Hf Hf Hf O O Hf O O Hf O O Hf O Hf O O O Ca Ca O La La O", "tags": "100010111110100100110000101010101110111100001000010111000110101000100110121112112212122212122221121221112221121211222221211111121211212222111122111111111", "positions_angstrom": [[10.349, 10.448, 10.282], [2.773, 7.508, 6.215], [5.548, 6.995, 7.02], [3.584, 1.217, 7.96], [2.543, 2.159, 10.435], [3.217, 6.475, 8.726], [9.948, 4.934, 10.741], [1.918, 3.087, 13.053], [3.935, 10.451, 10.157], [4.416, 9.796, 11.516], [7.665, 2.626, 9.338], [2.497, 7.604, 7.815], [0.621, 0.257, 14.462], [8.548, 8.969, 6.058], [0.393, 4.509, 6.794], [0.348, 8.738, 12.365], [6.854, 7.806, 7.532], [10.115, 5.268, 9.157], [3.75, 1.482, 9.57], [3.425, 9.159, 12.474], [9.142, 8.653, 8.628], [6.147, 5.694, 6.258], [2.276, 0.732, 5.828], [8.913, 0.657, 7.595], [0.661, 3.917, 10.976], [10.33, 0.14, 5.45], [2.09, 10.156, 14.725], [8.212, 4.478, 7.501], [10.104, 10.103, 11.872], [4.796, 1.503, 5.678], [7.333, 6.535, 12.296], [2.027, 4.667, 6.748], [3.296, 6.857, 10.274], [8.532, 9.708, 12.087], [5.099, 2.258, 9.996], [0.05, 9.358, 9.048], [6.192, 3.37, 9.55], [7.543, 1.603, 12.137], [5.954, 9.915, 11.856], [4.258, 6.459, 12.888], [6.69, 4.342, 6.958], [7.545, 0.778, 5.334], [4.416, 7.71, 6.063], [2.776, 3.269, 6.338], [7.36, 0.204, 11.473], [5.593, 3.934, 8.101], [2.401, 5.958, 5.78], [9.656, 5.201, 7.61], [9.346, 6.672, 6.999], [6.705, 4.185, 13.279], [8.824, 0.057, 6.063], [2.086, 3.361, 11.485], [0.686, 7.508, 11.357], [0.87, 8.177, 9.889], [1.202, 10.078, 6.155], [2.55, 5.073, 8.236], [4.798, 6.534, 8.38], [10.013, 6.429, 11.374], [3.223, 4.521, 11.34], [6.364, 1.635, 6.091], [6.287, 4.569, 10.62], [6.475, 1.238, 7.673], [7.188, 4.991, 11.948], [3.366, 1.736, 6.445], [7.773, 1.135, 8.657], [0.888, 9.844, 7.746], [3.286, 6.096, 11.71], [8.456, 7.984, 7.323], [6.737, 3.186, 5.846], [1.83, 6.723, 12.214], [7.507, 0.093, 9.852], [1.851, 8.677, 5.562], [2.833, 0.855, 16.572], [4.565, 2.192, 22.24], [7.918, 9.566, 16.869], [8.043, 3.355, 18.546], [1.265, 8.585, 18.51], [2.814, 1.044, 22.664], [2.607, 5.504, 15.15], [4.638, 10.297, 16.875], [2.812, 10.11, 21.137], [6.317, 10.108, 21.135], [1.181, 10.168, 17.252], [4.564, 3.445, 20.658], [3.151, 7.717, 17.609], [6.317, 8.736, 22.605], [9.815, 8.734, 22.616], [8.075, 8.697, 20.653], [3.267, 1.971, 18.134], [2.812, 6.296, 22.665], [6.359, 9.948, 18.976], [4.565, 0.721, 20.849], [9.812, 4.855, 21.141], [8.064, 5.973, 20.845], [6.315, 1.043, 22.663], [2.845, 9.775, 19.105], [2.564, 5.717, 17.248], [4.564, 7.443, 22.237], [4.47, 3.45, 18.549], [1.056, 8.697, 20.653], [8.067, 3.447, 20.656], [8.361, 6.764, 17.702], [6.379, 4.641, 19.024], [7.906, 4.362, 16.753], [1.063, 0.724, 20.848], [2.811, 4.856, 21.143], [4.563, 5.97, 20.85], [9.82, 5.4, 16.739], [4.63, 4.847, 16.968], [6.316, 3.485, 22.611], [6.131, 2.282, 18.124], [8.066, 0.724, 20.845], [3.038, 2.439, 15.5], [9.883, 9.815, 15.004], [1.063, 3.446, 20.661], [2.81, 8.736, 22.605], [6.314, 6.295, 22.664], [8.066, 2.191, 22.239], [6.314, 4.857, 21.14], [1.509, 3.674, 14.972], [4.565, 8.695, 20.653], [9.607, 6.717, 15.275], [3.012, 4.85, 19.013], [6.564, 0.696, 17.031], [10.046, 4.11, 14.946], [9.558, 4.568, 18.865], [6.309, 6.596, 15.406], [8.066, 7.443, 22.236], [0.779, 6.832, 17.661], [9.81, 3.483, 22.615], [7.874, 8.439, 18.562], [9.733, 0.113, 16.89], [1.061, 7.444, 22.238], [8.64, 1.563, 17.708], [9.811, 6.291, 22.666], [9.814, 10.105, 21.139], [9.814, 1.04, 22.666], [1.062, 5.972, 20.85], [4.559, 8.92, 18.486], [9.789, 9.407, 18.737], [7.046, 1.364, 15.323], [6.502, 5.855, 17.202], [2.814, 3.486, 22.616], [1.063, 2.19, 22.243], [5.985, 7.479, 18.345], [1.13, 4.35, 16.924], [0.15, 0.716, 12.921], [2.638, 7.877, 14.096], [4.894, 5.019, 14.458], [0.421, 1.535, 15.505], [8.344, 2.711, 14.027], [8.066, 7.666, 14.151], [8.662, 4.319, 11.498]]}, "structure_after_r2SCAN": {"cell_angstrom": [10.5, 10.5, 28.0], "elements": "O Si Si O O Si Si O O Si O O Si O O O O O Si O O O O O O O O O Si O O Si O O O Si Si O O O Si O O O Si O O Si O O Si Si Si O Si O O O O Si O O Si Si Si O Si Si O O O O Hf Hf O Hf Hf O O O Hf Hf O O O O O O O O O O Hf O O O Hf Hf Hf O O O O O O Hf O Hf O O O O O O O O O Hf Hf Hf O O O Hf O O O Hf O O Hf Hf Hf O O Hf O O Hf O O Hf O Hf O O O Ca Ca O La La O", "tags": "100010111110100100110000101010101110111100001000010111000110101000100110121112112212122212122221121221112221121211222221211111121211212222111122111111111", "positions_angstrom": [[10.332, 10.457, 10.255], [2.773, 7.508, 6.215], [5.548, 6.995, 7.02], [3.584, 1.217, 7.96], [2.482, 2.16, 10.314], [3.217, 6.475, 8.726], [9.924, 4.92, 10.733], [1.991, 2.89, 12.944], [3.885, 10.449, 10.165], [4.378, 9.727, 11.48], [7.658, 2.617, 9.339], [2.497, 7.604, 7.815], [0.6, 0.083, 14.356], [8.548, 8.969, 6.058], [0.393, 4.509, 6.794], [0.314, 8.722, 12.32], [6.854, 7.806, 7.532], [10.115, 5.268, 9.157], [3.735, 1.468, 9.556], [3.414, 9.01, 12.404], [9.142, 8.653, 8.628], [6.147, 5.694, 6.258], [2.276, 0.732, 5.828], [8.913, 0.657, 7.595], [0.62, 3.894, 11.0], [10.33, 0.14, 5.45], [2.064, 9.963, 14.576], [8.212, 4.478, 7.501], [10.056, 10.071, 11.825], [4.796, 1.503, 5.678], [7.306, 6.505, 12.234], [2.027, 4.667, 6.748], [3.284, 6.845, 10.27], [8.492, 9.666, 12.03], [5.078, 2.242, 9.997], [0.05, 9.358, 9.048], [6.174, 3.347, 9.542], [7.472, 1.56, 12.046], [5.918, 9.846, 11.799], [4.236, 6.367, 12.867], [6.69, 4.342, 6.958], [7.545, 0.778, 5.334], [4.416, 7.71, 6.063], [2.776, 3.269, 6.338], [7.309, 0.143, 11.42], [5.593, 3.934, 8.101], [2.401, 5.958, 5.78], [9.656, 5.201, 7.61], [9.346, 6.672, 6.999], [6.669, 4.122, 13.194], [8.824, 0.057, 6.063], [2.063, 3.31, 11.411], [0.672, 7.487, 11.34], [0.862, 8.161, 9.873], [1.202, 10.078, 6.155], [2.55, 5.073, 8.236], [4.798, 6.534, 8.38], [9.996, 6.41, 11.367], [3.176, 4.491, 11.288], [6.364, 1.635, 6.091], [6.248, 4.569, 10.579], [6.475, 1.238, 7.673], [7.162, 4.965, 11.896], [3.366, 1.736, 6.445], [7.773, 1.135, 8.657], [0.888, 9.844, 7.746], [3.253, 6.054, 11.684], [8.456, 7.984, 7.323], [6.737, 3.186, 5.846], [1.809, 6.69, 12.195], [7.476, 0.054, 9.802], [1.851, 8.677, 5.562], [2.81, 0.577, 16.438], [4.54, 1.842, 22.028], [7.901, 9.255, 16.656], [7.994, 3.051, 18.338], [1.237, 8.28, 18.314], [2.789, 0.694, 22.452], [2.575, 5.219, 15.0], [4.608, 9.991, 16.662], [2.787, 9.759, 20.925], [6.293, 9.758, 20.923], [1.16, 9.849, 17.07], [4.54, 3.095, 20.446], [3.121, 7.439, 17.345], [6.292, 8.385, 22.393], [9.79, 8.384, 22.404], [8.051, 8.347, 20.442], [3.234, 1.649, 18.018], [2.788, 5.946, 22.454], [6.328, 9.634, 18.762], [4.54, 0.37, 20.637], [9.788, 4.504, 20.929], [8.04, 5.623, 20.634], [6.291, 0.693, 22.451], [2.827, 9.448, 18.896], [2.54, 5.43, 17.076], [4.54, 7.092, 22.025], [4.448, 3.139, 18.343], [1.032, 8.346, 20.442], [8.042, 3.097, 20.444], [8.325, 6.446, 17.544], [6.347, 4.325, 18.82], [7.864, 4.055, 16.527], [1.039, 0.374, 20.636], [2.787, 4.506, 20.932], [4.539, 5.62, 20.638], [9.795, 5.124, 16.566], [4.61, 4.546, 16.77], [6.292, 3.134, 22.399], [6.093, 1.978, 17.902], [8.042, 0.373, 20.633], [3.049, 2.167, 15.385], [9.86, 9.62, 14.848], [1.039, 3.095, 20.449], [2.786, 8.386, 22.393], [6.29, 5.945, 22.452], [8.042, 1.84, 22.027], [6.29, 4.507, 20.928], [1.506, 3.396, 14.855], [4.541, 8.345, 20.442], [9.546, 6.486, 15.146], [2.998, 4.54, 18.816], [6.528, 0.383, 16.834], [10.051, 3.861, 14.789], [9.523, 4.24, 18.647], [6.251, 6.393, 15.275], [8.041, 7.092, 22.024], [0.754, 6.532, 17.482], [9.786, 3.132, 22.403], [7.838, 8.13, 18.362], [9.712, -0.17, 16.754], [1.036, 7.094, 22.026], [8.585, 1.258, 17.526], [9.787, 5.941, 22.454], [9.79, 9.754, 20.927], [9.79, 0.689, 22.454], [1.038, 5.621, 20.638], [4.532, 8.607, 18.268], [9.755, 9.104, 18.559], [6.959, 1.053, 15.123], [6.468, 5.561, 17.013], [2.79, 3.135, 22.404], [1.039, 1.84, 22.031], [5.955, 7.168, 18.165], [1.113, 4.067, 16.783], [0.097, 0.677, 12.88], [2.726, 7.743, 14.098], [4.815, 4.796, 14.322], [0.435, 1.3, 15.468], [8.225, 2.599, 13.986], [8.029, 7.59, 14.12], [8.625, 4.296, 11.444]]}, "run_times": ["melt and quench of 2 cells with the learned potential PET-MAD, 64 runs (153 atoms): 2,078 to 5,791 s each on 4 vCPUs (AMD EPYC, Intel Xeon).", "r²SCAN relaxation, 127 runs (153 atoms): 92 to 796 s each on 16 vCPUs (AMD EPYC, Intel Xeon).", "HSE06 single point, 4 runs (153 atoms): 467 to 1,190 s each on 16 vCPUs (AMD EPYC, Intel Xeon)."]}